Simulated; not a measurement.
{"formula": "ZrTi5Co6", "space_group": "Cmmm", "property": "magnetocrystalline anisotropy and orbital moments", "method": {"name": "r²SCAN with spin–orbit coupling, in the projected form, by second variation, summed by tetrahedra, without the spins' canting", "program": "dft", "known_error": "On 20 ferromagnetic metals in our tests, given their measured structures and orders, it had the measured easy direction for 16 and the anisotropy constant within a factor of two for 10, but another order can reverse its sign. r²SCAN has no unique form for spins that can tilt. On 60 random magnets with small cells, in the DFT code but with smearing, older PAW data and coarser k-meshes, the spin–orbit part in its multicollinear form, which we trust less, differed from the projected form's by a median of 21%, and had the other sign for 6."}, "notes": ["The anisotropy field is 2K/M, the magnetic hardness is √(K/μ₀M²), and the bound on the energy product is for a coercivity as large as that field.", "The anisotropy is for 0 K, and includes the dipolar energy. We haven't tested the orbital moments against measurements.", "An element's sites are numbered as they come in the structure.", "The remaining notes are on the crystal's structure and ground state.", "r²SCAN puts the magnetic metals Cr, Fe and Co too low in energy beside many of their compounds, so one that has been made can seem unstable, most of all where that element is among its competing phases.", "r²SCAN can give a metal moments that are too large, or that the real one lacks, and can choose the wrong order."], "values": {"anisotropy_constant_MJ_per_m3": 0.017, "anisotropy_energy_meV_per_magnetic_atom": 0.0029, "easy_axis": "b", "hard_axis": "c", "direction_is_clear_of_the_k_point_error": true, "anisotropy_field_T": 0.11, "magnetic_hardness_parameter": 0.39, "bound_on_the_energy_product_kJ_per_m3": 24, "spin_magnetisation_T": 0.38, "orbital_moments_μB": {"spins along b": {"Zr": -0.004, "Ti1": -0.017, "Ti2": -0.014, "Ti3": -0.011, "Co1": 0.046, "Co2": 0.045}, "spins along a": {"Zr": -0.006, "Ti1": -0.016, "Ti2": -0.013, "Ti3": -0.012, "Co1": 0.045, "Co2": 0.045}}}, "structure": {"cell": {"a": 4.276, "b": 12.845, "c": 6.067}, "sites": [["Zr", "2a", 0, 0, 0], ["Ti", "2d", 0, 0, 0.5], ["Ti", "4i", 0, 0.3298, 0], ["Ti", "4j", 0, 0.3337, 0.5], ["Co", "4l", 0, 0.5, 0.2617], ["Co", "8n", 0, 0.1706, 0.2559]], "relaxed_in": "r²SCAN", "starting_structure": "a calculated one from the Alexandria database"}, "ground_state": {"method": "r²SCAN", "program": "dft", "energy_above_hull_meV_per_atom": 23, "magnetic_order": "ferromagnetic"}, "notes_on_the_results": {"notes": ["Spin–orbit coupling is added to the collinear state by second variation. In r²SCAN the spin moments within atomic spheres are Zr −0.18, Ti1 −0.28, Ti2 −0.27, Ti3 −0.30, Co1 1.42, Co2 1.44 μB.", "The easiest direction is b. Spins along a cost 0.0029 meV per magnetic atom more, and along c, the hardest, 0.0040. The barrier between the first two is K = 0.0170 MJ/m³, to within about 0.0045 from the k-points and how they are summed.", "In meV per magnetic atom, the energy along a less that along b is made of +0.0028 from spin–orbit coupling in second variation with smearing, +0.0002 from removing the smearing and +0.0000 from the dipolar fields between the atoms (without a sample's shape). Half the change in each element's spin–orbit energy is Zr +0.0031, Ti −0.0015, Co +0.0010. That splits what two elements cause together equally between them, and would add up to the first part if second order were exact.", "Orbital moments are means over a site's atoms, projected on orthogonalised (Löwdin) atomic orbitals, in second variation, and positive where parallel to the atom's spin.", "The dipolar part is summed over the spin density of the run without spin–orbit coupling. It leaves out each atom's field on itself, taking an atom to be all the points that lie nearest to it.", "In its projected form, r²SCAN sees the spin density only along the direction that is being tested, so a tilt of the spins away from that direction has no exchange field. Symmetry lets the spins cant when they lie along some of these directions. The projected form leaves out the energy of that canting, which can exceed the whole anisotropy, and reverse its sign.", "The finest k-mesh has 2,400 points. The directions' energies are summed on it by tetrahedra, which have no smearing but converge more slowly with the k-mesh. The density, the spin and orbital moments and the elements' shares have a Gaussian smearing of 0.1 eV. The PAW data and the cutoff, of 561 eV, are the defaults of the DFT code."]}, "run_times": {"this_property": ["r²SCAN single point (12 atoms, 300 k-points, spin-polarised): 23 s on 8 vCPUs (Intel Xeon).", "NumPy and SciPy, dipolar sum over the spin density: 5 s on 8 vCPUs (Intel Xeon).", "r²SCAN single point with force-theorem magnetic anisotropy, continued from the converged state (12 atoms, 300 k-points, 2,400-point k-mesh for the non-self-consistent bands, spin-polarised): 4.0 min on 8 vCPUs (Intel Xeon).", "Together these used 36 vCPU-minutes."]}}